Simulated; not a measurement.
{"formula": "Ag3(PF6)F2", "space_group": "C222", "property": "relaxed structure and formation energy", "method": {"name": "r²SCAN+rVV10", "program": "dft", "known_error": "On layered crystals in our tests, it missed measured formation enthalpies by 0.08 eV per atom and volumes by 1.9% on average; but in 131 F-rich crystals, r²SCAN+rVV10, mostly without a U, made every volume smaller than the measured one, by 6% on average. Its competing phases and elements may have used any of our builds. Put on one zero, their energies agreed within 0.13 meV per atom in nine of ten, but about one magnetic run in fifty ended in another state."}, "notes": ["The hull is built from a list of measured and predicted phases of these elements, in the same method. Most of those were relaxed by a learned potential and then loosely by DFT, which in a few left the potential's cell as it was.", "In our tests the cohesive energies of 22 transition metals missed by 0.4 eV per atom on average, and a compound carries its elements' errors in proportion.", "A label such as Ag1 counts that element's sites, in the structure's order.", "The formation energy is relative to fcc Ag, black P (measured enthalpies usually start from red P or else from white P, which lies higher) and F₂ molecules.", "Our list of phases has no other structure of this formula, so none was compared.", "r²SCAN+rVV10 puts Cu's and Ag's filled d levels too high, so such a compound's gap is typically 1 to 2 eV too narrow, and can close."], "caution": "Some of these results are doubtful; see the notes after them.", "values": {"formation_energy_eV_per_atom": -1.927, "energy_above_hull_meV_per_atom": 115, "cohesive_energy_eV_per_atom": 3.61, "band_gap_eV": 1.8, "gap_is_direct": true, "least_direct_gap_eV": 1.8, "density_g_per_cm3": 4.69, "volume_Å3_per_atom": 14.95, "magnetic_order": "none", "dimensions_of_bonding": 3, "is_polar": false, "nearest_neighbours_Å": {"P–F": 1.6, "Ag–F": 2.13}, "neighbours": {"Ag1": "2 F at 2.13 Å (180° apart) and 4 Ag at 2.94 Å", "Ag2": "4 F (2 at 2.30 and 2 at 2.37 Å) and 2 Ag at 2.94 Å [AgF₄, with angles of 75, 106, 116 and 121°]", "P": "6 F (2 at 1.60 and 4 at 1.63 Å)", "F1": "3 Ag (1 at 2.13 and 2 at 2.30 Å)", "F2": "1 P at 1.60 Å", "F3": "1 P at 1.63 Å and 1 Ag at 2.37 Å (P–F–Ag 119°)"}, "lowest_mixture_of_other_formulas": [{"formula": "AgPF6", "space_group": "R-3", "share_of_atoms": 0.667, "formation_energy_eV_per_atom": -2.477, "structure_is_from": "Alexandria"}, {"formula": "AgF", "space_group": "P6_3/mmc", "share_of_atoms": 0.333, "formation_energy_eV_per_atom": -1.169, "structure_is_from": "our own calculations"}], "energy_above_that_mixture_meV_per_atom": 115}, "structure": {"cell": {"a": 5.476, "b": 7.433, "c": 8.818}, "sites": [["Ag", "2a", 0, 0, 0], ["Ag", "4k", 0.25, 0.25, 0.7929], ["P", "2d", 0, 0, 0.5], ["F", "4g", 0, 0.2865, 0], ["F", "4h", 0, 0.2149, 0.5], ["F", "8l", 0.2099, -0.0032, 0.6307]], "relaxed_in": "r²SCAN+rVV10", "before_relaxation": {"source": "a calculated one from the Alexandria database", "space_group": "C222", "cell": {"a": 5.886, "b": 9.99, "c": 7.875}, "sites": [["Ag", "2a", 0, 0, 0], ["Ag", "4k", 0.25, 0.25, 0.779], ["P", "2d", 0, 0, 0.5], ["F", "4g", 0, 0.2132, 0], ["F", "4h", 0, 0.1654, 0.5], ["F", "8l", 0.1973, 0.0009, 0.6468]]}}, "notes_on_the_results": {"notes": ["DFT reaches this structure both by itself and after a learned potential has taken the relaxation's first steps. Its relaxation looked for no distortion of lower symmetry, except any that an order of spins or orbitals brings. A separate calculation of its harmonic phonons, in the same method, gave an imaginary mode. That may mean that the crystal would distort at 0 K. These values are for the structure as given.", "The crystal's relaxation moved far from the starting structure.", "Through its 2 F, Ag1 shares corners with 4 Ag (Ag–F–Ag 83°). Through its 4 F, Ag2 shares corners with 4 Ag (Ag–F–Ag 83 to 166°) and 2 P. Through its 6 F, P shares corners with 4 Ag.", "The crystal's strongest bonds, judged by their lengths, formed layers before its relaxation, and now form a three-dimensional network. A bond that joins them, Ag–F, has shortened from 2.72 to 2.37 Å.", "The AgF in the mixture lies 30 meV per atom below a measured form, which is in space group Fm-3m (COD 9008598).", "No moments survive from a start with parallel spins.", "The band gap is direct, at Γ."]}, "run_times": {"relaxation_and_ground_state": ["The learned potential PET-MAD, first guess at the structure, which DFT may not use (12 atoms): 14 s on 4 vCPUs (AMD EPYC).", "r²SCAN+rVV10 single point, 3 runs (12 atoms): from 24 s (48 k-points, spin-polarised) to 26 s (256 k-points) on 4 vCPUs (AMD EPYC), summing to 75 s.", "r²SCAN+rVV10 relaxation, 4 runs (12 atoms): from 14 s (48 k-points, 2 steps) to 35 s (48 k-points, 11 steps) on 4 vCPUs (AMD EPYC), summing to 94 s.", "r²SCAN+rVV10 single point with band energies (12 atoms, 48 k-points, bands at 80 k-points): 9 s on 16 vCPUs (AMD EPYC).", "r²SCAN+rVV10 single point with band energies (12 atoms, 48 k-points, bands at 18 k-points): 17 s on 4 vCPUs (AMD EPYC).", "Together these used 16 vCPU-minutes."]}}